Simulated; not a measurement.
{"subject": "A step of wet etching: the Ge–Ge bond of GeH₂(OH)–GeH₃, attacked in water by H₂O₂ with HCl, as an oxidant, with 3 further water molecules", "context": "The cluster is a free molecule that stands for one site of germanium, with no lattice to hold it. The etchant is met in the SC-2 clean. Clusters and etchants are crossed systematically, so this needn't be a workable etch, and one step's rate isn't a film's etch rate.", "cluster_smiles": "[OH][GeH2:1][GeH3:2]", "etchant_smiles": "[OH:3][OH:4].Cl", "numbered_atoms": "1 is the centre, 2 leaves it, and 3 or an atom like it attacks, and parts from 4. Protons on N, O, S and halogens are free to move, so the names are of the starting forms.", "total_charge": 0, "method": {"search": "A learned potential (OrbMol-v2), with a correction for the solvent that we fitted to DFT, searched at random for the complexes, intermediates and saddles, with protons passing directly or by way of the other molecules. It kept only paths on which the named etchant breaks the named bond, though a water may bind the centre too, and which leave the cluster's other bonds whole. So an attack by another of the molecules, on another bond or on a capping group may be faster. Most of that search ran on a quicker network that we taught to copy the potential, which then refined the lowest. All structures are closed shells, so no path by way of radicals, or of the solid's own electrons and holes, was searched.", "structures_and_vibrations": "B3LYP-D4 in PySCF, in a C-PCM continuum of water with SMD's radii (but at least 2 Å for metals), then converged the lowest candidates, followed each saddle downhill to both its ends by relaxations in short steps, and gave the vibrations, by differences of its forces. Its basis is def2-SVP on H to F, and def2-TZVP on heavier atoms without the main groups' f functions, with diffuse functions on N, chalcogens and halogens. Every structure, vibration and energy here is from DFT or beyond. ", "energies": "Final energies are single points by PySCF, in the def2-TZVPD basis with density fitting, in SMD's continuum of water at 25 °C, with SMD18's radii for Br and I and at least 2 Å for each metal. Elements past Kr have def2's scalar-relativistic core potentials, and there is no other relativity, no spin–orbit coupling and no counterpoise correction. The second continuum is C-PCM, with 1.2 times the van der Waals radii (1.32 Å for H, and at least 2.4 Å for metals) and no surface tensions. The values in a vacuum are on the same structures. There most ions with two or more negative charges don't bind their last electrons, which only the basis holds in. CCSD(T) is a composite estimate of its basis limit in a vacuum, with ωB97M-V's solvation energy added: Hartree–Fock in quadruple zeta, MP2's correlation extrapolated from triple and quadruple zeta (both by PySCF), and Psi4's DLPNO-CCSD(T) less its local MP2 in triple zeta, with its normal cut-offs, but for a tight one on pairs and looser ones on triples. The bases are jun-cc-pV(n+d)Z for H, B to F and Al to Cl, cc-pwCVnZ for the d block, and aug-cc-pwCVnZ less its highest diffuse shell for the heavier p block, with core potentials from Cu on. The d block's outer cores and the heavier p block's d shells are correlated, and other cores are frozen. On 14 small reactions of ours, the local approximation was 0.014 eV (0.6% of their mean size) from canonical CCSD(T) on average, and at most 0.04 eV (3%), and bound every complex a little too weakly.", "charges_and_bond_orders": "Charges, Wiberg's bond orders (both in intrinsic atomic orbitals) and frontier levels are ωB97M-V's in SMD. Atoms are numbered by their lines in that point's own structure, and angles are in degrees.", "free_energies": "A free energy adds to each method's energy the zero-point and thermal terms of a rigid rotor and harmonic oscillator, with Grimme's free-rotor entropy for soft modes, at 1 mol/L. Each state is the lowest arrangement that was found for it, with no symmetry number or entropy of conformers, so values are for one bond. Changes of conformer and of hydrogen bonds, the moves of protons away from an intermediate's centre or within the reactants' and products' complexes, and a metal's uptake of water are all taken to be fast.", "barriers_and_rates": "The barrier is the largest rise in free energy along the path, from the separate reactants, their complex, or any intermediate that is reached before that rise's top. B3LYP-D4, with estimated thermal terms, judges which minima off the path are so reached. But where such a minimum seemed deep enough to raise the barrier, and its way in lay within about 30 kJ/mol of that top, ωB97M-V at 25 °C settles it for all methods. Every method's barrier is along the path that is lowest by ωB97M-V, which needn't be its own lowest. Rates are Eyring's, with no tunnelling or recrossing. The continuum is that of pure water at 25 °C at every temperature, which is a rough stand-in for a hot or concentrated bath, and its own entropy is counted in the energy. Bringing molecules together costs a gas's entropy here, so a barrier from the separate reactants probably grows too fast with temperature, by roughly 15 kJ/mol in 100 K, and these rates give no reliable activation energy."}, "known_errors": "These calculations missed their check against measurements, in every method. On 31 measured rates of molecules in water, ωB97M-V's barriers are 13 kJ/mol (17%) off on average, which is over a hundredfold in rate. It orders 49 of 53 clearly different pairs of molecules' rates rightly, but its differences are about as far off as the measured ones are large. Against 19 etch rates of Si, Ge and their compounds, each taken as one site's barrier, it's 27 kJ/mol (30%) off, and orders only 16 of 21 clear pairs rightly, so it doesn't predict selectivities. Its 22 activation energies are 30 kJ/mol (51%) too low on average. No molecule tested an oxidation, fluoride's attack on Si, or any bond of Si or Ge but Si–O, and nothing tested HfO₂, ZrO₂, a low-k film or any III–V compound but AlN. For bonds of Ge, ωB97M-V rightly makes SiGe slower than Si in TMAH, but with a barrier 40 kJ/mol (46%) too high. That of Ge in H₂O₂ is 57 (83%) too high, which wrongly makes it slower than Si there, though it really etches far faster. In our oxidations by peroxides, ωB97M-V is on average 14 kJ/mol (about 12% of the barrier) above CCSD(T) at 100 highest saddles whose O–O is over 1.7 Å, by up to 49, but on average level with it at 292 shorter ones. So a barrier with a long O–O is probably too high, and its choice between two mechanisms with unlike O–O lengths is unreliable. The products' complex is the lowest oxidised form that was found, which may lie further steps beyond the last saddle. In our own tests, three new searches in place of the one, with an earlier and less thorough way of following them up, moved 102 barriers by 4 kJ/mol (6%) on average, 13 of them by over 10, and by at most 26. Converging and vibrating the structures again in a triple-zeta basis on every atom moved 21 smaller cases' barriers by 1.2 kJ/mol (1.4%) on average, and by at most 4. The forces leave out the grid's response. Adding it, on a finer grid, moved 34 structures' free energies by 0.3 kJ/mol on average (0.4% of a typical barrier), and by at most 3.", "separate_reactants": {"about": "The zero of every level is the cluster alone at 1 mol/L, and the etchant together with its waters at 1 mol/L, each in the continuum. That leaves out the coming together of Cl⁻, H₃O⁺ and H₂O₂ from a dilute bath, whose free energy is +42 kJ/mol by ωB97M-V at 1 mol/L, from three waters round each.", "cluster": {"centre": "Ge2", "centre's_charge": 0.71, "centre's_neighbours": [{"atoms": "Ge2–Ge3", "group": "GeH₃, which leaves", "length_ang": 2.438, "bond_order": 0.96, "charge": 0.25}, {"atoms": "Ge2–O1", "group": "OH", "length_ang": 1.837, "bond_order": 0.73, "charge": -0.9, "hydrogen_bonds_accepted": 0, "angle_from_the_leaving_atom": 110}, {"atoms": "Ge2–H5", "group": "H", "length_ang": 1.545, "bond_order": 0.93, "charge": -0.11, "angle_from_the_leaving_atom": 113}, {"atoms": "Ge2–H6", "group": "H", "length_ang": 1.539, "bond_order": 0.95, "charge": -0.1, "angle_from_the_leaving_atom": 114}], "highest_filled_eV": -9.608, "lowest_empty_eV": 1.107}, "etchant_with_its_waters": {"molecules": "H₂O₂ + Cl⁻ + H₃O⁺ + 2 H₂O", "highest_filled_eV": -9.955}}, "mechanism": "oxidation in several steps", "lowest_path_found": [{"point": "the reactants' complex", "molecules": "Ge₂H₆O + H₂O₂ + Cl⁻ + H₃O⁺ + 2 H₂O", "free_energy_at_25_C_kJ_per_mol": {"ωB97M-V": 13.6, "PBE0-D3(BJ)": 9.5, "r²SCAN-D4": 9.0, "LC-ωPBE-D3(BJ)": 14.1, "ωB97M-V in C-PCM": 11.4}, "energy_without_thermal_terms_by_ωB97M-V_kJ_per_mol": -41.0, "centre": "Ge2", "centre's_charge": 0.69, "centre's_neighbours": [{"atoms": "Ge2–Ge3", "group": "GeH₃, which leaves", "length_ang": 2.436, "bond_order": 0.97, "charge": 0.26}, {"atoms": "Ge2–O1", "group": "OH", "length_ang": 1.853, "bond_order": 0.69, "charge": -0.81, "hydrogen_bonds_accepted": 1, "angle_from_the_leaving_atom": 108}, {"atoms": "Ge2–H11", "group": "H", "length_ang": 1.538, "bond_order": 0.95, "charge": -0.09, "angle_from_the_leaving_atom": 114}, {"atoms": "Ge2–H12", "group": "H", "length_ang": 1.541, "bond_order": 0.94, "charge": -0.09, "angle_from_the_leaving_atom": 115}]}, {"point": "held point 1", "what": "No lower saddle was found for this part, in which Ge2–O5 forms. In its place this is the structure relaxed with Ge2–O5 held apart, from which DFT falls to the bonded side when it's let go.", "force_left_on_that_bond_eV_per_ang": 0.05, "free_energy_at_25_C_kJ_per_mol": {"ωB97M-V": 21.4, "PBE0-D3(BJ)": 23.6, "r²SCAN-D4": 29.8, "LC-ωPBE-D3(BJ)": 21.1, "ωB97M-V in C-PCM": 33.8}, "energy_without_thermal_terms_by_ωB97M-V_kJ_per_mol": -23.2, "centre": "Ge2", "centre's_charge": 0.67, "centre's_neighbours": [{"atoms": "Ge2–Ge3", "group": "GeH₃, which leaves", "length_ang": 2.435, "bond_order": 0.98, "charge": 0.31}, {"atoms": "Ge2–O1", "group": "OH₂", "length_ang": 1.926, "bond_order": 0.57, "charge": -0.68, "hydrogen_bonds_accepted": 0, "angle_from_the_leaving_atom": 105}, {"atoms": "Ge2–O5", "group": "OH(O)", "length_ang": 3.458, "bond_order": 0, "charge": -0.45, "hydrogen_bonds_accepted": 0, "angle_from_the_leaving_atom": 80}, {"atoms": "Ge2–H11", "group": "H", "length_ang": 1.535, "bond_order": 0.95, "charge": -0.07, "angle_from_the_leaving_atom": 116}, {"atoms": "Ge2–H12", "group": "H", "length_ang": 1.528, "bond_order": 0.96, "charge": -0.06, "angle_from_the_leaving_atom": 120}], "other_imaginary_modes_counted_as_real_per_cm": ["29i"]}, {"point": "intermediate 1", "what": "an adduct", "molecules": "Ge₂H₉O₃⁺ + Cl⁻ + 3 H₂O", "free_energy_at_25_C_kJ_per_mol": {"ωB97M-V": 13.4, "PBE0-D3(BJ)": 19.8, "r²SCAN-D4": 18.5, "LC-ωPBE-D3(BJ)": 18.5, "ωB97M-V in C-PCM": 9.6}, "energy_without_thermal_terms_by_ωB97M-V_kJ_per_mol": -39.9, "centre": "Ge2", "centre's_charge": 0.62, "centre's_neighbours": [{"atoms": "Ge2–Ge3", "group": "GeH₃, which leaves", "length_ang": 2.431, "bond_order": 0.97, "charge": 0.31}, {"atoms": "Ge2–O1", "group": "OH₂", "length_ang": 2.109, "bond_order": 0.38, "charge": -0.69, "hydrogen_bonds_accepted": 0, "angle_from_the_leaving_atom": 99}, {"atoms": "Ge2–O5", "group": "OH(O)", "length_ang": 2.26, "bond_order": 0.27, "charge": -0.37, "hydrogen_bonds_accepted": 0, "angle_from_the_leaving_atom": 91}, {"atoms": "Ge2–H11", "group": "H", "length_ang": 1.525, "bond_order": 0.95, "charge": -0.07, "angle_from_the_leaving_atom": 120}, {"atoms": "Ge2–H12", "group": "H", "length_ang": 1.528, "bond_order": 0.95, "charge": -0.07, "angle_from_the_leaving_atom": 121}]}, {"point": "saddle 1", "what": "Between the two ends of its descents, H24 moves from O5 to O9.", "unstable_mode_per_cm": "450i", "that_mode_mostly_changes": ["O5–H24", "O9–H24"], "free_energy_at_25_C_kJ_per_mol": {"ωB97M-V": 22.5, "PBE0-D3(BJ)": 27.3, "r²SCAN-D4": 21.6, "LC-ωPBE-D3(BJ)": 25.7, "ωB97M-V in C-PCM": 16.9}, "energy_without_thermal_terms_by_ωB97M-V_kJ_per_mol": -25.7, "centre": "Ge2", "centre's_charge": 0.64, "centre's_neighbours": [{"atoms": "Ge2–Ge3", "group": "GeH₃, which leaves", "length_ang": 2.438, "bond_order": 0.97, "charge": 0.28}, {"atoms": "Ge2–O1", "group": "OH₂", "length_ang": 2.257, "bond_order": 0.28, "charge": -0.72, "hydrogen_bonds_accepted": 0, "angle_from_the_leaving_atom": 91}, {"atoms": "Ge2–O5", "group": "O(O)", "length_ang": 2.06, "bond_order": 0.41, "charge": -0.42, "hydrogen_bonds_accepted": 1, "angle_from_the_leaving_atom": 97}, {"atoms": "Ge2–H11", "group": "H", "length_ang": 1.533, "bond_order": 0.95, "charge": -0.08, "angle_from_the_leaving_atom": 119}, {"atoms": "Ge2–H12", "group": "H", "length_ang": 1.53, "bond_order": 0.94, "charge": -0.08, "angle_from_the_leaving_atom": 124}], "other_changing_bonds": [{"atoms": "O5–H24", "length_ang": 1.24, "bond_order": 0.39}, {"atoms": "O9–H24", "length_ang": 1.183, "bond_order": 0.45}]}, {"point": "intermediate 2", "what": "an adduct", "molecules": "Ge₂H₈O₃ + Cl⁻ + H₃O⁺ + 2 H₂O", "free_energy_at_25_C_kJ_per_mol": {"ωB97M-V": 20.0, "PBE0-D3(BJ)": 24.8, "r²SCAN-D4": 21.9, "LC-ωPBE-D3(BJ)": 22.0, "ωB97M-V in C-PCM": 19.8}, "energy_without_thermal_terms_by_ωB97M-V_kJ_per_mol": -27.5, "centre": "Ge2", "centre's_charge": 0.65, "centre's_neighbours": [{"atoms": "Ge2–Ge3", "group": "GeH₃, which leaves", "length_ang": 2.439, "bond_order": 0.97, "charge": 0.26}, {"atoms": "Ge2–O1", "group": "OH₂", "length_ang": 2.478, "bond_order": 0.18, "charge": -0.75, "hydrogen_bonds_accepted": 0, "angle_from_the_leaving_atom": 87}, {"atoms": "Ge2–O5", "group": "O(O)", "length_ang": 1.959, "bond_order": 0.52, "charge": -0.48, "hydrogen_bonds_accepted": 1, "angle_from_the_leaving_atom": 101}, {"atoms": "Ge2–H11", "group": "H", "length_ang": 1.534, "bond_order": 0.95, "charge": -0.08, "angle_from_the_leaving_atom": 118}, {"atoms": "Ge2–H12", "group": "H", "length_ang": 1.531, "bond_order": 0.94, "charge": -0.08, "angle_from_the_leaving_atom": 121}]}, {"point": "saddle 2", "what": "Between the two ends of its descents, Ge2–O4 forms, Ge3–O5 forms, Ge2–Ge3 breaks and O4–O5 breaks.", "unstable_mode_per_cm": "518i", "that_mode_mostly_changes": ["O4–O5", "Ge3–O5"], "free_energy_at_25_C_kJ_per_mol": {"ωB97M-V": 109.3, "PBE0-D3(BJ)": 100.7, "r²SCAN-D4": 68.1, "LC-ωPBE-D3(BJ)": 138.6, "ωB97M-V in C-PCM": 104.4}, "energy_without_thermal_terms_by_ωB97M-V_kJ_per_mol": 59.1, "centre": "Ge2", "centre's_charge": 0.77, "centre's_neighbours": [{"atoms": "Ge2–Ge3", "group": "GeH₃(O), which leaves", "length_ang": 2.552, "bond_order": 0.69, "charge": 0.36}, {"atoms": "Ge2–O1", "group": "OH₂", "length_ang": 2.232, "bond_order": 0.28, "charge": -0.72, "hydrogen_bonds_accepted": 0, "angle_from_the_leaving_atom": 92}, {"atoms": "Ge2–O4", "group": "OH₂(O)", "length_ang": 3.159, "bond_order": 0.07, "charge": -0.47, "hydrogen_bonds_accepted": 0, "angle_from_the_leaving_atom": 95}, {"atoms": "Ge2–O5", "group": "O(Ge)(O)", "length_ang": 1.88, "bond_order": 0.65, "charge": -0.52, "hydrogen_bonds_accepted": 0, "angle_from_the_leaving_atom": 67}, {"atoms": "Ge2–H11", "group": "H", "length_ang": 1.526, "bond_order": 0.93, "charge": -0.08, "angle_from_the_leaving_atom": 119}, {"atoms": "Ge2–H12", "group": "H", "length_ang": 1.525, "bond_order": 0.93, "charge": -0.08, "angle_from_the_leaving_atom": 120}], "other_changing_bonds": [{"atoms": "Ge3–O5", "length_ang": 2.504, "bond_order": 0.22}, {"atoms": "O4–O5", "length_ang": 1.743, "bond_order": 0.62}]}, {"point": "the products' complex", "molecules": "Ge₂H₆O₂ + Cl⁻ + H₃O⁺ + 3 H₂O", "free_energy_at_25_C_kJ_per_mol": {"ωB97M-V": -371.5, "PBE0-D3(BJ)": -361.0, "r²SCAN-D4": -370.6, "LC-ωPBE-D3(BJ)": -371.2, "ωB97M-V in C-PCM": -372.5}, "energy_without_thermal_terms_by_ωB97M-V_kJ_per_mol": -432.6, "centre": "Ge2", "centre's_charge": 1.16, "centre's_neighbours": [{"atoms": "Ge2–Ge3", "group": "GeH₃(O), which leaves", "length_ang": 3.255, "bond_order": 0, "charge": 0.82}, {"atoms": "Ge2–O1", "group": "OH", "length_ang": 1.813, "bond_order": 0.74, "charge": -0.85, "hydrogen_bonds_accepted": 1}, {"atoms": "Ge2–O4", "group": "O(Ge)", "length_ang": 1.804, "bond_order": 0.74, "charge": -0.92, "hydrogen_bonds_accepted": 1}, {"atoms": "Ge2–H11", "group": "H", "length_ang": 1.528, "bond_order": 0.92, "charge": -0.1}, {"atoms": "Ge2–H12", "group": "H", "length_ang": 1.529, "bond_order": 0.92, "charge": -0.1}]}], "barrier": {"at_25_C_kJ_per_mol": {"ωB97M-V": 113.3, "PBE0-D3(BJ)": 100.7, "r²SCAN-D4": 68.1, "LC-ωPBE-D3(BJ)": 139.0, "ωB97M-V in C-PCM": 111.0}, "range_over_the_methods_kJ_per_mol": 70.9, "that_range_as_percent_of_ωB97M-V's_barrier": 63, "by_ωB97M-V_it_runs": "from intermediate 3, a side well that is reached more easily than that top, to saddle 2", "its_parts_by_ωB97M-V_kJ_per_mol": {"energy_in_a_vacuum": 112.4, "the_continuum": -1.0, "zero_point_energy": -3.8, "thermal_enthalpy": -4.1, "minus_T_times_entropy": 9.8}, "the_same_rise_by_the_structures'_B3LYP-D4_kJ_per_mol": 90.9}, "rates": [{"celsius": 25, "barrier_by_ωB97M-V_kJ_per_mol": 113.3, "log10_of_the_rate_per_second_with_1_mol_per_L_of_etchant_with_its_parts_together": {"ωB97M-V": -7.1, "PBE0-D3(BJ)": -4.9, "r²SCAN-D4": 0.9, "LC-ωPBE-D3(BJ)": -11.6, "ωB97M-V in C-PCM": -6.7}}, {"celsius": 80, "barrier_by_ωB97M-V_kJ_per_mol": 118.4, "log10_of_the_rate_per_second_with_1_mol_per_L_of_etchant_with_its_parts_together": {"ωB97M-V": -4.6, "PBE0-D3(BJ)": -3.4, "r²SCAN-D4": 1.5, "LC-ωPBE-D3(BJ)": -9.0, "ωB97M-V in C-PCM": -3.9}}], "other_minima": [{"point": "intermediate 3", "what": "an adduct", "molecules": "Ge₂H₇OCl + H₂O₂ + 3 H₂O", "free_energy_at_25_C_kJ_per_mol": {"ωB97M-V": -4.0, "PBE0-D3(BJ)": 2.4, "r²SCAN-D4": 5.9, "LC-ωPBE-D3(BJ)": -0.4, "ωB97M-V in C-PCM": -6.7}, "energy_without_thermal_terms_by_ωB97M-V_kJ_per_mol": -52.3, "centre": "Ge2", "centre's_charge": 0.5, "centre's_neighbours": [{"atoms": "Ge2–Ge3", "group": "GeH₃, which leaves", "length_ang": 2.433, "bond_order": 0.98, "charge": 0.29}, {"atoms": "Ge2–O1", "group": "OH₂", "length_ang": 2.496, "bond_order": 0.16, "charge": -0.72, "hydrogen_bonds_accepted": 1, "angle_from_the_leaving_atom": 87}, {"atoms": "Ge2–Cl6", "group": "Cl", "length_ang": 2.351, "bond_order": 0.64, "charge": -0.49, "hydrogen_bonds_accepted": 1, "angle_from_the_leaving_atom": 98}, {"atoms": "Ge2–H11", "group": "H", "length_ang": 1.532, "bond_order": 0.95, "charge": -0.07, "angle_from_the_leaving_atom": 119}, {"atoms": "Ge2–H12", "group": "H", "length_ang": 1.529, "bond_order": 0.94, "charge": -0.07, "angle_from_the_leaving_atom": 121}]}], "net_reaction": {"about": "That bond's reaction with the neutral reagent, between separate molecules in the continuum with no explicit water, each at 1 mol/L but for water, which is pure. The path's own products may differ from these, as by taking up water. Against eight measured equilibria, ωB97M-V's net reactions are 28 kJ/mol (109%) too favourable for the four in which HF replaces a borate's OH, and 6 (47%) off on average for the rest.", "smiles": "OO + [OH][GeH2][GeH3] >> O + [OH][GeH2][O][GeH3]", "free_energy_at_25_C_kJ_per_mol": {"ωB97M-V": -370.8, "PBE0-D3(BJ)": -354.2, "r²SCAN-D4": -364.3, "LC-ωPBE-D3(BJ)": -369.0, "CCSD(T)": -378.1, "ωB97M-V in C-PCM": -367.5}, "energy_without_thermal_terms_by_ωB97M-V_kJ_per_mol": -385.3}, "other_saddles_or_held_points": {"about": "These are the structures' own B3LYP-D4 energies, with no thermal terms, above the reactants' complex. None is on the paths above.", "list": [{"between": ["the reactants' complex", "intermediate 3"], "is_a_saddle": false, "energy_kJ_per_mol": 29.4, "changing_bonds_ang": ["Ge–Cl 4.22"]}, {"between": ["the products' complex", "a side reaction's product"], "is_a_saddle": true, "energy_kJ_per_mol": 111.9, "changing_bonds_ang": ["O–Ge 2.08", "Ge–Ge 2.60", "Ge–O 2.56", "O–O 1.75"]}, {"between": ["the products' complex", "intermediate 1"], "is_a_saddle": true, "energy_kJ_per_mol": 112.5, "changing_bonds_ang": ["Ge–Ge 2.54", "Ge–O 3.12", "Ge–O 1.93", "Ge–O 2.60", "O–O 1.70", "O–H 1.05", "O–H 1.47"]}, {"between": ["the reactants' complex", "the products' complex"], "is_a_saddle": true, "energy_kJ_per_mol": 123.1, "changing_bonds_ang": ["Ge–Ge 2.57", "Ge–O 2.21", "Ge–O 2.63", "O–O 1.71", "O–H 1.05", "O–H 1.04", "O–H 1.52", "O–H 1.48"]}]}, "starts_in_the_search": 8330, "series": ["Ge–GeH₃, with H or OH on the centre, in which what changes is the number of OH groups on the centre", "MH₂(OH)–M′H₃, in which what changes is the elements M and M′", "GeH₂(OH)–GeH₃ with each etchant"], "structures_ang": {"the separate cluster": ["O 1.021 1.671 0.957", "Ge -0.526 0.808 0.470", "Ge 0.019 -1.160 -0.861", "H 1.632 1.067 1.407", "H -1.287 0.465 1.771", "H -1.271 1.908 -0.305", "H 0.928 -2.103 -0.048", "H -1.270 -1.915 -1.242", "H 0.755 -0.741 -2.148"], "the reactants' complex": ["O 0.664 0.922 1.273", "Ge -0.689 1.779 2.205", "Ge -2.829 1.096 1.262", "O -0.640 -1.593 -1.570", "O -1.432 -0.435 -1.892", "Cl 2.094 -1.067 -2.906", "O 2.823 -2.094 -0.044", "O 0.628 1.307 -1.413", "O 0.470 -1.521 0.830", "H 0.699 1.208 0.325", "H -0.441 1.289 3.641", "H -0.380 3.283 2.073", "H -3.970 1.586 2.176", "H -3.010 1.704 -0.140", "H -2.880 -0.439 1.167", "H 0.176 -1.507 -2.141", "H -0.838 0.320 -1.638", "H -0.054 -1.552 -0.030", "H 3.039 -3.040 -0.070", "H 2.702 -1.827 -0.989", "H 1.253 0.719 -1.898", "H 0.537 -0.493 1.086", "H 1.416 -1.808 0.559", "H 0.659 2.163 -1.868"], "held point 1": ["O -2.220 -0.557 -0.906", "Ge -1.209 0.584 0.271", "Ge 0.673 1.377 -1.055", "O 2.238 2.050 2.503", "O 0.941 1.508 2.817", "Cl -1.264 -3.335 -0.830", "O -2.293 0.275 -3.342", "O 1.452 -2.268 0.340", "O 1.391 -1.118 2.813", "H -2.267 -0.234 -1.877", "H -2.271 1.637 0.617", "H -0.965 -0.408 1.407", "H 0.123 2.025 -2.338", "H 1.447 2.434 -0.247", "H 1.605 0.210 -1.417", "H -3.124 0.730 -3.556", "H 2.171 2.225 1.545", "H -1.901 -1.529 -0.909", "H 2.244 -1.347 3.213", "H -1.602 0.951 -3.451", "H 1.724 -1.594 -0.303", "H 0.591 -2.604 -0.006", "H 1.405 -1.533 1.913", "H 1.112 0.520 2.800"], "intermediate 1": ["O 0.610 1.893 -1.888", "Ge 0.073 1.147 0.010", "Ge 1.461 2.603 1.376", "O -2.012 -0.494 1.677", "O -0.704 0.078 1.843", "Cl -2.117 -1.758 -1.155", "O -0.712 0.124 -3.322", "O 0.424 -3.245 -0.072", "O 0.804 -1.951 2.274", "H 0.114 1.304 -2.541", "H 0.609 -0.208 -0.442", "H -1.401 1.465 -0.235", "H 2.275 1.732 2.348", "H 0.560 3.566 2.166", "H 2.407 3.395 0.458", "H -1.999 -0.893 0.760", "H -0.356 -2.791 -0.473", "H 0.321 2.806 -2.057", "H -1.423 0.474 -3.882", "H -1.168 -0.448 -2.659", "H 0.695 -2.478 1.436", "H 1.156 -3.064 -0.682", "H 0.491 -2.528 2.988", "H -0.109 -0.728 2.071"], "saddle 1": ["O -2.585 0.218 -1.883", "Ge -1.349 0.745 -0.069", "Ge 0.688 0.722 -1.407", "O 0.542 2.040 1.718", "O -0.444 0.986 1.765", "Cl 0.421 -2.872 -0.056", "O 3.001 0.598 2.158", "O -1.858 -2.336 -2.154", "O 0.867 -0.986 2.273", "H -2.369 0.733 -2.677", "H -2.150 2.048 0.032", "H -2.001 -0.511 0.514", "H 0.897 2.140 -1.981", "H 1.907 0.342 -0.556", "H 0.529 -0.261 -2.577", "H 1.791 -0.609 2.224", "H 0.245 2.629 2.435", "H -2.337 -0.730 -2.091", "H 2.325 1.280 1.961", "H 3.522 0.523 1.343", "H -1.129 -2.485 -1.501", "H -1.471 -2.562 -3.014", "H 0.757 -1.616 1.496", "H 0.201 -0.035 2.047"], "intermediate 2": ["O -2.476 0.699 -2.359", "Ge -1.438 1.029 -0.133", "Ge 0.715 1.001 -1.279", "O -0.027 2.152 2.035", "O -0.862 1.007 1.739", "Cl -1.415 -2.178 -2.628", "O 3.045 -0.131 1.539", "O -0.021 -2.701 0.115", "O 0.646 -1.020 1.944", "H -2.069 1.253 -3.044", "H -2.237 2.338 -0.129", "H -2.242 -0.257 0.078", "H 0.547 1.527 -2.716", "H 1.707 1.911 -0.525", "H 1.290 -0.422 -1.316", "H 3.021 0.530 0.826", "H -0.623 2.699 2.578", "H -2.171 -0.224 -2.560", "H 1.596 -0.702 1.760", "H 3.661 -0.813 1.224", "H -0.468 -2.452 -0.736", "H -0.569 -3.407 0.492", "H 0.363 -1.654 1.188", "H 0.029 -0.186 1.906"], "saddle 2": ["O 1.835 1.591 -1.482", "Ge 0.626 0.678 0.157", "Ge 1.657 2.237 1.895", "O -1.326 -0.746 2.192", "O -0.080 0.433 1.882", "Cl -1.278 -1.887 -1.865", "O 0.876 -0.061 -3.357", "O -0.281 -2.800 0.979", "O -2.944 -0.219 0.222", "H 2.791 1.453 -1.375", "H 1.309 -0.651 -0.155", "H -0.567 1.151 -0.665", "H 2.748 2.899 1.024", "H 2.317 1.508 3.071", "H 0.647 3.293 2.363", "H -2.013 -0.490 1.484", "H -0.891 -1.582 1.805", "H 1.558 1.030 -2.264", "H 0.397 0.377 -4.078", "H 0.198 -0.613 -2.900", "H -0.703 -3.645 1.198", "H -0.562 -2.602 0.051", "H -3.820 -0.627 0.313", "H -2.495 -0.727 -0.498"], "the products' complex": ["O 0.140 0.853 1.785", "Ge 1.004 2.200 0.932", "Ge 2.613 0.750 -1.497", "O 1.204 1.665 -0.778", "O -2.948 -2.105 0.373", "Cl -2.895 0.955 0.991", "O -0.719 -1.864 -0.918", "O 1.015 -1.559 0.940", "O -1.131 0.545 -1.604", "H -0.830 0.865 1.588", "H 2.374 2.294 1.603", "H 0.103 3.435 0.896", "H 2.006 -0.508 -2.132", "H 3.230 1.690 -2.545", "H 3.585 0.430 -0.351", "H -3.020 -1.162 0.667", "H -2.885 -2.624 1.191", "H -0.289 1.014 -1.365", "H -1.754 0.782 -0.878", "H -1.588 -2.066 -0.420", "H 0.717 -0.692 1.327", "H 0.915 -2.213 1.649", "H -0.852 -0.890 -1.268", "H 0.005 -1.797 -0.187"], "intermediate 3": ["O -0.616 -2.044 -0.380", "Ge -1.149 0.191 -1.354", "Ge -2.462 0.625 0.647", "O 2.365 -1.443 1.242", "O 1.002 -1.213 1.657", "Cl -1.440 2.269 -2.413", "O 0.903 1.439 1.788", "O 1.976 -2.363 -1.305", "O 0.962 3.162 -0.359", "H -1.369 -2.603 -0.134", "H -1.741 -0.685 -2.463", "H 0.378 0.229 -1.304", "H -2.081 -0.343 1.780", "H -3.952 0.448 0.295", "H -2.216 2.077 1.092", "H 2.260 -1.763 0.304", "H -0.139 -1.828 0.460", "H 0.938 -0.211 1.653", "H 0.902 2.013 0.983", "H 0.118 1.710 2.289", "H 2.299 -3.272 -1.400", "H 1.003 -2.446 -1.205", "H 0.265 2.988 -1.022", "H 1.793 3.063 -0.849"]}, "run_times": ["search by a learned potential (OrbMol-v2) plus a model of solvation (24 atoms): 806 s on 32 vCPUs (AMD EPYC).", "convergence of saddles, with the descents to their ends, by B3LYP-D4 in C-PCM water, in PySCF, 6 runs (24 atoms): 428 to 1,378 s each on 8 vCPUs (AMD EPYC, Intel Xeon).", "relaxation of the lowest candidates by B3LYP-D4 in C-PCM water, in PySCF, 8 runs (24 atoms): 43 to 561 s each on 8 vCPUs (AMD EPYC, Intel Xeon).", "vibrations by B3LYP-D4 in C-PCM water, in PySCF, 8 runs (24 atoms): 665 to 1,549 s each on 16 vCPUs (AMD EPYC, Intel Xeon).", "def2-TZVPD single points in PySCF, in four functionals in SMD water, and in ωB97M-V also in C-PCM and a vacuum, 18 runs (3 to 24 atoms): 18 to 1,521 s each on 4 vCPUs (AMD EPYC, Intel Xeon).", "search by a learned potential (OrbMol-v2) plus a model of solvation, 4 runs (3 to 10 atoms): 10 to 176 s each on 4 vCPUs (AMD EPYC).", "relaxation of the lowest candidates by B3LYP-D4 in C-PCM water, in PySCF, 5 runs (3 to 15 atoms): 17 to 186 s each on 4 vCPUs (AMD EPYC).", "vibrations by B3LYP-D4 in C-PCM water, in PySCF, 5 runs (3 to 15 atoms): 7 to 344 s each on 4 vCPUs (AMD EPYC).", "search by a learned potential (OrbMol-v2) plus a model of solvation (15 atoms): 351 s on 16 vCPUs (AMD EPYC)."]}